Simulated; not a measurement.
{"formula": "Sc4NiRu3", "space_group": "P4/mmm", "property": "electric field gradients and quadrupole couplings", "method": {"name": "r²SCAN", "program": "dft", "known_error": "In our tests on 74 crystals, none a known magnet or with a U, 83 quadrupole couplings lay typically 10% from the measured ones, but small ones can be far off, and in four salts with nearly degenerate d orbitals Fe's Mössbauer splittings were mostly 1.6 to 3 times too large."}, "notes": ["The gradients are for atoms at rest. Vzz is the tensor's principal value of largest size. A coupling is the size of eQVzz/h, for the isotope's tabulated quadrupole moment Q (Stone, IAEA, INDC(NDS)-0833, 2021). A site's number counts its element's sites in the structure's order.", "The gradients are those of the magnetic state, whose order, uneven filling of the orbitals or slight distortion can give a site a gradient or an asymmetry that the structure's symmetry forbids. Where it makes a site's atoms differ, the largest is given. An NQR line leaves out the hyperfine field of that order, which would split it."], "caution": "Some of these results are doubtful; see the notes after them.", "values": {"sites": {"Sc": {"Vzz_1e21_V_per_m2": 0.69, "asymmetry": 0.84, "Vzz_axis": "at right angles to c", "isotope": "45Sc", "quadrupole_coupling_size_MHz": 3.69, "highest_NQR_line_MHz": 0.731}, "Ni": {"Vzz_1e21_V_per_m2": null}, "Ru1": {"Vzz_1e21_V_per_m2": 4.92, "asymmetry": 0.0, "isotope": "101Ru", "quadrupole_coupling_size_MHz": 54.7, "highest_NQR_line_MHz": 16.4}, "Ru2": {"Vzz_1e21_V_per_m2": -4.31, "asymmetry": 0.0, "isotope": "101Ru", "quadrupole_coupling_size_MHz": 47.9, "highest_NQR_line_MHz": 14.4}, "Ru3": {"Vzz_1e21_V_per_m2": null}}}, "structure": {"cell": {"a": 4.497, "c": 6.368}, "sites": [["Sc", "4i", 0, 0.5, 0.2516], ["Ni", "1a", 0, 0, 0], ["Ru", "1b", 0, 0, 0.5], ["Ru", "1c", 0.5, 0.5, 0], ["Ru", "1d", 0.5, 0.5, 0.5]], "relaxed_in": "r²SCAN", "starting_structure": "a calculated one from the Alexandria database"}, "ground_state": {"method": "r²SCAN", "program": "dft", "energy_above_hull_meV_per_atom": 0, "magnetic_order": "antiferromagnetic"}, "notes_on_the_results": {"notes": ["In 10²¹ V/m², Vzz comes out as +0.83 (asymmetry 0.00) at Ni and −0.3 (asymmetry 0.00) at Ru3. That isn't given as a value, since it changes much with the k-points.", "At Ru1 and Ru2, a coarser mesh of k-points may change the gradient by up to a quarter, or by 0.04 × 10²¹ V/m² where it is small.", "Where the asymmetry is near 1, Vzz's sign and axis say little.", "The remaining notes are on the crystal's structure and ground state.", "DFT often gives a metal weak moments that the real one lacks, so this one's may not be real."]}, "run_times": {"this_property": ["r²SCAN single point with electric field gradients, 2 runs (16 atoms, spin-polarised): 38 s (320 k-points) and 64 s (686 k-points) on 16 vCPUs (AMD EPYC)."]}}